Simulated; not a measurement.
{"formula": "Ag3(AsF6)F2", "space_group": "C222", "property": "lattice thermal conductivity", "of": {"temperature_K": 300}, "method": {"name": "harmonic phonons by finite displacements in r²SCAN+rVV10", "program": "Our DFT code for the forces and phonopy 4.13 for the interpolation, with our own scripts for the force constants and sums", "known_error": "In our tests of r²SCAN, 11 of 136 crystals with a measured structure had an imaginary mode, and in 7 crystals whose lowest mode was at 20i to 73i cm⁻¹, VASP's lay within 9 cm⁻¹ of it."}, "notes": ["Wavevectors q are in the reciprocal axes of the conventional cell. After ≡ comes the shortest equivalent one.", "The remaining notes are on the crystal's structure and ground state.", "r²SCAN+rVV10 puts Cu's and Ag's filled d levels too high, so such a compound's gap is typically 1 to 2 eV too narrow, and can close."], "caution": "Some of these results are doubtful; see the notes after them.", "structure": {"cell": {"a": 5.599, "b": 7.609, "c": 8.836}, "sites": [["Ag", "2a", 0, 0, 0], ["Ag", "4k", 0.25, 0.25, 0.7956], ["As", "2d", 0, 0, 0.5], ["F", "4g", 0, 0.2781, 0], ["F", "4h", 0, 0.2266, 0.5], ["F", "8l", 0.2197, -0.0043, 0.6409]], "relaxed_in": "r²SCAN+rVV10", "starting_structure": "a calculated one from the Alexandria database"}, "values": {"conductivity_W_per_m_K": null}, "ground_state": {"method": "r²SCAN+rVV10", "program": "our DFT code", "energy_above_hull_meV_per_atom": 116, "magnetic_order": "none"}, "notes_on_the_results": {"notes": ["No conductivity was calculated, since the Boltzmann equation needs every phonon to be real.", "There are imaginary modes at 6 of the 6 wavevectors that were calculated. The lowest calculated mode is 52i cm⁻¹ at the zone-boundary point q = (1, 0, 0) ≡ (0, 1, 0). It has 86% of its kinetic energy on F and 14% on Ag. F moves furthest. So the crystal would distort at 0 K, unless zero-point motion prevents it. Heat can make such a structure stable, which harmonic phonons can't show.", "The remaining notes are on the crystal's structure and ground state.", "The crystal's relaxation moved far from the starting structure.", "The crystal's strongest bonds, judged by their lengths, formed layers before its relaxation, and now form a three-dimensional network."]}, "run_times": {"this_property": ["Our DFT code, r²SCAN+rVV10 single point (12 atoms, 128 k-points): 21 s on 4 vCPUs (AMD EPYC).", "Our DFT code, r²SCAN+rVV10 single point, 90 runs: from 6 s (12 atoms, 128 k-points) to 24 s (24 atoms, 64 k-points) on 16 vCPUs, summing to 23 min.", "Our DFT code, r²SCAN DFPT permittivity and Born charges with their ground state (12 atoms, 96 k-points, further k-points of its own for the field's response): 37 s on 16 vCPUs (AMD EPYC).", "phonopy, phonon spectrum and thermal properties from given force constants (12 atoms): 3 s on 4 vCPUs (AMD EPYC).", "phonopy, phonon density of states from given force constants (12 atoms): 2 s on 4 vCPUs (AMD EPYC).", "Together these used 6.3 vCPU-hours."]}}